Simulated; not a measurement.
{"formula": "CdPtGeO5", "space_group": "C2/c", "property": "point defect", "of": {"defect": "Ho on Cd's site"}, "method": {"name": "DD-RSH-CAM supercell at one k-point, with the atoms held where r²SCAN left them after a search in PBEsol, and corrected for its size, with the 4f electrons of Ho held in the core, as many as Ho³⁺ has", "program": "VASP 6.6.1, with our DFT code for the band gap and the permittivities, and pydefect 0.10.1 for the correction", "known_error": "This sort of defect wasn't checked systematically, but donors' levels deeper than 0.1 eV were 0.4 eV from measured ones on average, and anion vacancies' 0.2 eV; any level at which the 4f shell of Ho gains or loses an electron is missing, and so is any charge that needs one."}, "notes": ["Charges from +1 to −1 were calculated, in a supercell of 80 atoms whose images lie 10.1 Å apart. There, at one mean-value k-point, away from Γ, VASP relaxed ten defect structures with PBEsol, and then, with r²SCAN, the best at each charge that the defect held. A relaxation stops, often at its first step in the second functional, once it is predicted to gain under 4 meV more in the first or 8 meV in the second, and that gain is counted. One that runs out of steps may have up to 50 meV left. The size correction (after Kumagai and Oba) uses a static permittivity of 9.5 to 16.1 by axis.", "Only the nearest neighbours are listed, so longer bonds may be left out.", "The remaining notes are on the crystal's structure and ground state.", "The gap of an oxide of Zn, Cd, In or tetravalent Sn in r²SCAN is often half the real one."], "caution": "Some of these results are doubtful; see the notes after them.", "values": {"host_band_gap_eV": 3.41, "stable_charges": [1, 0], "further_charges_may_be_stable": true, "transition_levels": [{"charges": "+1/0", "above_valence_band_eV": 2.46, "below_conduction_band_eV": 0.95}]}, "structure": {"cell": {"a": 6.69, "b": 8.858, "c": 7.206, "beta": 114.86}, "sites": [["Cd", "4e", 0, 0.3355, 0.25], ["Pt", "4a", 0, 0, 0], ["Ge", "4e", 0, 0.6848, 0.25], ["O", "4e", 0, 0.0933, 0.25], ["O", "8f", 0.1149, 0.2054, 0.6159], ["O", "8f", 0.1835, 0.4458, 0.9252]], "relaxed_in": "r²SCAN", "starting_structure": "a calculated one from the Alexandria database"}, "ground_state": {"method": "r²SCAN", "program": "our DFT code", "energy_above_hull_meV_per_atom": 38, "magnetic_order": "none"}, "notes_on_the_results": {"notes": ["VASP then ran DD-RSH-CAM on two of the defect's structures and on the perfect cell, with the atoms held. Those are the states that were stable in r²SCAN or might become so, and the hybrid hasn't tested any other charge. The valence-band top is the perfect cell's highest level, moved by r²SCAN's step from its k-point to the true top, and the gap of 3.4 eV is DD-RSH-CAM's by our DFT code. These values leave out spin–orbit coupling, which widens the ground state's gap by 0.07 eV. DD-RSH-CAM's share of exact exchange falls from 100% at short range to 18% at long range, which is the inverse of the crystal's electronic permittivity, and is half way between at 0.3 Å. Where a band edge is made of d levels whose shell isn't full, DD-RSH-CAM's gap can be far too wide: by 1 to 3 eV in the monoxides from MnO to NiO (Liu et al., 2020, J. Phys.: Condens. Matter 32, 015502). In our tests it is 0.7 eV too wide in TiO₂, whose shell is empty, and in LiCoO₂, whose cobalt has no moment, it is 6.5 eV where HSE06 gives 4.2.", "As the Fermi level rises through the gap, the defect's charge goes from +1 to 0. (+1/0) lies 2.46 eV above the valence-band top and 0.95 eV below the conduction-band bottom. No negative state was found to be stable in the gap (but no starting structure put a second electron into the first one's distortion).", "Counting from the valence-band top, the study from r²SCAN's energies, in HSE06's gap of 2.4 eV, has (+1/0) at 1.75 eV. That puts (+1/0) 0.61 eV below HSE06's conduction-band bottom. That study's energy at a charge of 0 isn't plain r²SCAN's, whose self-interaction tends to spread a carrier. The trapped electron's energy is taken from its orbital, as calculated in the same structure without that carrier.", "At a charge of +1, it has 7 O at 2.14 to 2.54 Å, where Cd had 7 O at 2.15 to 2.68 Å. At a charge of 0, with one unpaired electron and 65% of the atoms' spin on one Pt, it has 7 O at 2.12 to 2.59 Å, where Cd had 6 O at 2.15 to 2.68 Å.", "At a charge of 0, DD-RSH-CAM leaves a force of 0.8 eV/Å, net of any in the perfect cell, on an atom, so that state might gain up to some tenths of an eV by relaxing. With self-interaction taken out, the study in r²SCAN traps an electron 0.61 eV from the conduction-band bottom, at a charge of 0. Methods can differ by half an eV or more on such a carrier, even on one structure.", "The 4f electrons of Ho are held in the core, so any band edge, level or trapping that they would bring is left out. At a charge of −1 the extra electrons spread widely from each of the search's usual starting structures that settled in PBEsol, whose conduction band lies too low. A DX centre isn't ruled out."]}, "run_times": {"this_property": ["Our DFT code, r²SCAN DFPT permittivity and Born charges with their ground state (16 atoms, 144 k-points, further k-points of its own for the field's response): 49 s on 16 vCPUs (AMD EPYC).", "Our DFT code, RPA@r²SCAN dielectric matrix at one q-point with its ground state (16 atoms, 3 k-points, 808 empty bands, 150 eV screening cutoff): 12 s on 16 vCPUs (AMD EPYC).", "Our DFT code, DD-RSH-CAM single point (16 atoms, 84 k-points): 97 s on 16 vCPUs (AMD EPYC).", "Our DFT code, DD-RSH-CAM's screened stand-in single point with band energies (16 atoms, 84 k-points, bands at 4 k-points): 1.7 min on 16 vCPUs (AMD EPYC).", "Our DFT code, r²SCAN single point (16 atoms, 48 k-points): 11 s on 4 vCPUs (Intel Xeon).", "Our DFT code, HSE06 single point with band energies (16 atoms, 84 k-points, bands at 4 k-points): 83 s on 16 vCPUs (AMD EPYC).", "Our DFT code, r²SCAN single point with band energies (16 atoms, 120 k-points, bands at 4 k-points): 18 s on 4 vCPUs (Intel Xeon).", "Our DFT code, r²SCAN DFPT Γ-point phonons, permittivity and Born charges with their ground state (16 atoms, 144 k-points, further k-points of its own for the field's response): 2.0 min on 16 vCPUs (AMD EPYC).", "pydefect, finite-size charge corrections, 17 runs: 2 to 3 s each on 4 vCPUs, summing to 39 s.", "Its runs, timed or not, include those on the perfect crystal, and the semilocal search for the defect's structures."]}}